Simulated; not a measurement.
{"formula": "Na2PtH6", "space_group": "Fm-3m", "property": "orbital make-up of the electronic states", "method": {"name": "r²SCAN, with Löwdin's projections of the states", "program": "our DFT code", "known_error": "In our tests on 61 crystals, our DFT code and VASP agreed within 0.05 eV on a centre and 1 point on a share nine times in ten, but another choice of orbitals often changes a share by 10 to 60% of itself, and typically moves a centre by 0.1 eV, or by 0.3 for an early metal's d and 0.7 for a metal's p."}, "notes": ["Our DFT code projects the states on free atoms' orbitals, made orthogonal by Löwdin's method, and our own script averages over energy, so counts and shares are approximate.", "A shell's centre is the mean energy of the middle 80% of its filled states, over all its element's atoms, and its marks are the means around their 10% and 90% points. Its count includes its share of the bonds, so a formally empty shell has one too.", "Energies are from the valence-band top, and states are counted down to −12 eV. A shell may have gaps between its marks, so its centre is a mean and needn't be a level. Weight in a distant band can pull a mark far out, and the centre too.", "The shares of the highest filled and the lowest empty state are means over any states that are degenerate with them. Those within 0.3 eV can differ, since a flatter band nearby can outweigh that state.", "The rest of the states lies in shells that aren't named, such as most elements' outer s, or in no orbital, as between the atoms. Most metals' empty p shells aren't projected on, so their neighbours' counts and shares take in part of that weight.", "These states are calculated without spin–orbit coupling, which would split Pt 5d.", "The remaining notes are on the crystal's structure and ground state.", "The gap in r²SCAN is typically 20 to 30% too narrow, by our tests.", "With spin–orbit coupling a gap in r²SCAN is usually too narrow, so it needn't be nearer the real one than the gap without."], "structure": {"cell": {"a": 7.266}, "sites": [["Na", "8c", 0.25, 0.25, 0.25], ["Pt", "4a", 0, 0, 0], ["H", "24e", 0.2251, 0, 0]], "relaxed_in": "r²SCAN", "starting_structure": "a calculated one from the Materials Project"}, "values": {"filled_shells": {"Pt 5d": {"electrons_per_atom": 8.8, "centre_eV": -2.24, "lower_mark_eV": -4.6, "upper_mark_eV": -1.2}, "H 1s": {"electrons_per_atom": 1.3, "centre_eV": -1.86, "lower_mark_eV": -5.2, "upper_mark_eV": -0.2}}, "shares_within_0.3_eV_of_the_valence_band_top_percent": {"H 1s": 95, "Pt 5d": 1, "the rest": 4}, "shares_within_0.3_eV_of_the_conduction_band_bottom_percent": {"H 1s": 60, "Pt 5d": 25, "the rest": 16}, "shares_of_the_highest_filled_state_percent": {"H 1s": 96, "the rest": 4}, "shares_of_the_lowest_empty_state_percent": {"H 1s": 60, "Pt 5d": 26, "the rest": 15}}, "ground_state": {"method": "r²SCAN", "program": "our DFT code", "energy_above_hull_meV_per_atom": 0, "magnetic_order": "none"}, "run_times": {"this_property": ["Our DFT code, r²SCAN single point with density of states (9 atoms, 6×6×6 k-mesh, 13×13×13 k-mesh for the density of states): 7 s on 4 vCPUs (AMD EPYC)."]}}